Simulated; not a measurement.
{"formula": "Tl2BiSbS4", "space_group": "Imma", "property": "electric field gradients and quadrupole couplings", "method": {"name": "r²SCAN+rVV10", "program": "dft", "known_error": "In our tests on 74 crystals, 83 quadrupole couplings of various elements lay typically 10% from the measured ones, and within 25% four times in five, though small ones can be far off."}, "notes": ["The gradients are for atoms at rest. Vzz is the tensor's principal value of largest size. A coupling is the size of eQVzz/h, for the isotope's tabulated quadrupole moment Q (Stone, IAEA, INDC(NDS)-0833, 2021, and for Bi arXiv:2503.19488). A site's number counts its element's sites in the structure's order. The gradients are calculated with harder PAW data than usual, which can change the gradients at elements other than Bi by about a tenth.", "Spin–orbit coupling is left out, which can move the gradients at and beside Tl, Bi and Sb. In our tests it moved some heavy elements' by next to nothing, and Bi's in Bi₂Se₃ by over half."], "caution": "Some of these results are doubtful; see the notes after them.", "values": {"sites": {"Tl1": {"Vzz_1e21_V_per_m2": 4.36, "asymmetry": 0.24}, "Tl2": {"Vzz_1e21_V_per_m2": 4.65, "asymmetry": 0.2}, "Bi": {"Vzz_1e21_V_per_m2": 1.45, "asymmetry": 0.15, "Vzz_axis": "at 41° to its shortest bond (to S)", "isotope": "209Bi", "quadrupole_coupling_size_MHz": 14.8, "highest_NQR_line_MHz": 2.46}, "Sb": {"Vzz_1e21_V_per_m2": 1.55, "asymmetry": 0.06, "isotope": "121Sb", "quadrupole_coupling_size_MHz": 20.3, "highest_NQR_line_MHz": 6.1}, "S1": {"Vzz_1e21_V_per_m2": -2.82, "asymmetry": 0.35, "isotope": "33S", "quadrupole_coupling_size_MHz": 4.72, "highest_NQR_line_MHz": 2.41}, "S2": {"Vzz_1e21_V_per_m2": -2.78, "asymmetry": 0.47, "isotope": "33S", "quadrupole_coupling_size_MHz": 4.67, "highest_NQR_line_MHz": 2.42}}}, "structure": {"cell": {"a": 8.311, "b": 8.411, "c": 11.825}, "sites": [["Tl", "4a", 0, 0, 0], ["Tl", "4c", 0.25, 0.25, 0.25], ["Bi", "4b", 0, 0, 0.5], ["Sb", "4d", 0.25, 0.25, 0.75], ["S", "8h", 0, 0.0268, 0.7402], ["S", "8i", 0.2301, 0.25, 0.5137]], "relaxed_in": "r²SCAN+rVV10", "starting_structure": "a calculated one from the Alexandria database"}, "ground_state": {"method": "r²SCAN+rVV10", "program": "dft", "energy_above_hull_meV_per_atom": 45, "magnetic_order": "none"}, "notes_on_the_results": {"notes": ["At Bi, a coarser mesh of k-points changes the gradient by 10%.", "Among the atoms of Bi, Vzz lies along 2 different directions.", "By Löwdin's projections, Bi's p orbital along the axis of Vzz holds 0.73 electrons, and the two across it 0.72 each on average. These counts move charge from anions to cations, so they compare only between sites with like neighbours, and to about 0.03 electron. In our tests an imbalance of under 0.2 electron followed the gradient poorly.", "At Tl1, Tl2, Sb, S1 and S2, a coarser mesh of k-points may change the gradient by up to a quarter, or by 0.04 × 10²¹ V/m² where it is small.", "The remaining notes are on the crystal's structure and ground state.", "The ground state's bands, in r²SCAN+rVV10, touch or overlap only slightly, and that functional can close a real gap."]}, "run_times": {"this_property": ["r²SCAN+rVV10 single point with electric field gradients, 2 runs (16 atoms, 800 eV cutoff): 28 s (6×6×6 k-mesh) and 81 s (8×8×8 k-mesh) on 16 vCPUs (Intel Xeon).", "r²SCAN+rVV10 single point (16 atoms, 6×6×6 k-mesh): 28 s on 16 vCPUs (Intel Xeon).", "Together these used 37 vCPU-minutes."]}}